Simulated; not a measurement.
{"formula": "CeCuSe2", "space_group": "P2_1/c", "property": "Bader charges", "method": {"name": "r²SCAN, with Bader's analysis of the density", "program": "our DFT code", "known_error": "In our tests on over 100 crystals, our DFT code's and VASP's mean charges of an element differed by 0.01 e in the median, and by about 0.3 e at most, in perchlorates, where our DFT code's match a calculation with all the electrons."}, "notes": ["Sites are numbered by element in the order of the structure's list, and are given only where an element's atoms differ by 0.05 e or more.", "A Bader charge is not an oxidation state: in a salt it's usually smaller, and in an alloy it also counts how the atoms share the space.", "Our own script averages the atoms' charges, and gives any maximum of the density on a bond between two like atoms of a non-metal or metalloid to those atoms.", "The remaining notes are on the crystal's structure and ground state.", "r²SCAN leaves the 4f electron of trivalent Ce at the Fermi level, which can make an insulator a metal. A partly filled 4f shell has several states in r²SCAN, and a calculation can end in one that is up to 0.1 eV per atom above the lowest.", "Beside the open 4f shell of trivalent Ce, Eu or Yb, the gap in r²SCAN usually opens at the 4f levels, and was 4 to 8 times too narrow in our tests on five oxides.", "r²SCAN can choose the wrong magnetic order, or give one to a crystal that really has none."], "caution": "The crystal's structure or ground state is in some doubt; see the notes after the results.", "values": {"mean_charges_e": {"Ce": 1.79, "Cu": 0.34, "Se": -1.07}, "charges_of_unlike_sites_e": {"Se1": -1.12, "Se2": -1.01}, "mean_basin_volumes_Å3": {"Ce": 20.6, "Cu": 14.2, "Se": 28.3}}, "structure": {"cell": {"a": 6.808, "b": 7.519, "c": 7.197, "beta": 97.25}, "sites": [["Ce", "4e", 0.1922, 0.0497, 0.3025], ["Cu", "4e", 0.4306, 0.6574, 0.4531], ["Se", "4e", 0.0883, 0.7244, 0.4979], ["Se", "4e", 0.4082, 0.1144, 0.721]], "relaxed_in": "r²SCAN", "starting_structure": "a measured one from the Crystallography Open Database"}, "ground_state": {"method": "r²SCAN", "program": "our DFT code", "energy_above_hull_meV_per_atom": 0, "magnetic_order": "ferromagnetic", "kind_of_order_is_decided_in_this_method": false}, "notes_on_the_results": {"notes": ["The remaining notes are on the crystal's structure and ground state.", "The magnetic order is undecided, since the lowest states are too close to rank with confidence.", "The gap depends on the order: in r²SCAN and on the same k-points, another state, with opposed spins and no net moment, has a gap that is 0.12 eV wider."]}, "run_times": {"this_property": ["Our DFT code, r²SCAN single point with Bader charges (16 atoms, 120 k-points, spin-polarised): 12 min on 16 vCPUs (AMD EPYC)."]}}